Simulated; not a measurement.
{"formula": "CuAlO2", "space_group": "R-3m", "property": "point defect", "of": {"defect": "Al on Cu's site"}, "method": {"name": "HSE06 supercell at one k-point, with the atoms held where r²SCAN left them after a search in PBEsol, and corrected for its size", "program": "VASP 6.6.1, with our DFT code for the band gap and the permittivities, and pydefect 0.10.1 for the correction", "known_error": "This sort of defect wasn't checked systematically, but donors' levels deeper than 0.1 eV were 0.3 eV from measured ones on average, and anion vacancies' 0.5 eV."}, "notes": ["Charges from +2 to −2 were calculated, in a supercell of 80 atoms whose images lie 9.9 Å apart. There, at one mean-value k-point, away from Γ, VASP relaxed twelve defect structures with PBEsol, and then, with r²SCAN, the best at each charge that the defect held. A relaxation stops, often at its first step in the second functional, once it is predicted to gain under 4 meV more in the first or 8 meV in the second, and that gain is counted. One that runs out of steps may have up to 50 meV left. The size correction (after Kumagai and Oba) uses a static permittivity of 6.7 to 10.2 by axis.", "The remaining notes are on the crystal's structure and ground state.", "r²SCAN puts Cu's and Ag's filled d levels too high, so such a compound's gap is typically 0.8 to 1.5 eV too narrow, and can close."], "caution": "Some of these results are doubtful; see the notes after them.", "structure": {"cell": {"a": 2.845, "c": 16.943}, "sites": [["Cu", "3a", 0, 0, 0], ["Al", "3b", 0, 0, 0.5], ["O", "6c", 0, 0, 0.1098]], "relaxed_in": "r²SCAN", "starting_structure": "a calculated one from the Materials Project"}, "values": {"host_band_gap_eV": 3.48, "stable_charges": [2, 1, 0, -1, -2], "transition_levels": [{"charges": "+2/+1", "above_valence_band_eV": 0.86, "below_conduction_band_eV": 2.63}, {"charges": "+1/0", "above_valence_band_eV": 1.65, "below_conduction_band_eV": 1.83}, {"charges": "0/-1", "above_valence_band_eV": 2.97, "below_conduction_band_eV": 0.52}, {"charges": "-1/-2", "above_valence_band_eV": 3.43, "below_conduction_band_eV": 0.05}]}, "ground_state": {"method": "r²SCAN", "program": "our DFT code", "energy_above_hull_meV_per_atom": 0, "magnetic_order": "none"}, "notes_on_the_results": {"notes": ["VASP then ran HSE06 on five of the defect's structures and on the perfect cell, with the atoms held. Those are the states that were stable in r²SCAN or might become so, and the hybrid hasn't tested any other charge. The valence-band top is the perfect cell's highest level, moved by r²SCAN's step from its k-point to the true top, and the gap of 3.5 eV is HSE06's by our DFT code.", "As the Fermi level rises through the gap, the defect's charge goes from +2 to +1, then 0, then −1, then −2. (+2/+1) lies 0.86 eV above the valence-band top and 2.63 eV below the conduction-band bottom. (+1/0) lies 1.65 eV above the valence-band top and 1.83 eV below the conduction-band bottom. (0/−1) lies 2.97 eV above the valence-band top and 0.52 eV below the conduction-band bottom. (−1/−2) lies 3.43 eV above the valence-band top and 0.05 eV below the conduction-band bottom.", "Counting from the valence-band top, the study from r²SCAN's energies, in the same gap, has (+2/+1) at 1.06 eV; (+1/0) at 1.82 eV; (0/−1) at 3.06 eV.", "At a charge of +2, it has 2 O at 1.77 Å, where Cu had 2 O at 1.86 Å. At a charge of +1, with one unpaired electron and 75% of the atoms' spin on one Al, five Cu and two O, it has 2 O at 1.84 Å, where Cu had 2 O at 1.86 Å. At a charge of 0, it has 2 O at 1.91 Å, where Cu had 2 O at 1.86 Å. At a charge of −1, with one unpaired electron and 70% of the atoms' spin on four Cu and one Al, it has 2 O at 1.94 Å, where Cu had 2 O at 1.86 Å. At a charge of −2, with two unpaired electrons and 73% of the atoms' spin on six Cu and one Al, it has 2 O at 1.96 Å, where Cu had 2 O at 1.86 Å.", "That near the conduction-band bottom, and at so high a charge, (−1/−2) may not lie in the gap at all, given the error of the correction for the cell's size.", "Each charge's spin was chosen in PBEsol, at a k-point that splits degenerate levels, so a higher one may be the true one. This Al has its usual valence at a charge of +2, so at −2 the last electrons may be trapped on the host's atoms beside it. Only the nearest neighbours are listed, so longer bonds may be left out.", "HSE06 often makes so wide a gap too narrow, by a few tenths of an eV or, in the widest, by over 2 eV, so levels may lie further from one edge or both than is given, and one just inside the true gap may be missed."]}, "run_times": {"this_property": ["Our DFT code, r²SCAN single point (4 atoms, 256 k-points): 4 s on 4 vCPUs (Intel Xeon).", "Our DFT code, HSE06 single point with band energies (4 atoms, 256 k-points, bands at 5 k-points): 23 s on 16 vCPUs (AMD EPYC).", "Our DFT code, r²SCAN single point with band energies (4 atoms, 500 k-points, bands at 4 k-points): 5 s on 4 vCPUs (AMD EPYC).", "Our DFT code, r²SCAN DFPT Γ-point phonons, permittivity and Born charges with their ground state (4 atoms, 400 k-points, further k-points of its own for the field's response): 13 s on 4 vCPUs (AMD EPYC).", "pydefect, finite-size charge corrections, 17 runs: 2 to 3 s each on 4 vCPUs, summing to 37 s.", "Its runs, timed or not, include those on the perfect crystal, and the semilocal search for the defect's structures."]}}